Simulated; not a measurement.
{"formula": "Ag2CuSbS4", "space_group": "I-42m", "property": "optical response and colour of a metal", "method": {"name": "r²SCAN", "program": "dft", "known_error": "In our tests on 21 metals, its reflectance near 633 nm missed the measured one by 4 percentage points in the median, but by 19 to 28 in copper, TiN and AuAl₂, and in an earlier test by 38 in VN."}, "notes": ["The spectrum is that of independent particles, without local fields or spin–orbit coupling. The free electrons' damping isn't calculated, but taken as 0.1 eV. The transitions between bands are smeared by 0.1 eV, and their lifetimes, which would smooth peaks and dips, are left out.", "A reflectance is a flat surface's at normal incidence, and the colour is that of its mirror reflection in daylight. They and ε are means over polarisations. The film is free-standing and has that mean ε, and the sunlight is AM1.5G. The sphere is far smaller than the wavelength, and a value for a range is a mean over photon energy. The dip is the lowest clear local minimum from 390 to 750 nm, and its place is only rough.", "r²SCAN puts the filled d bands of Ag too high, so any transitions from them begin too low, in a true metal by some tenths of an eV.", "The remaining notes are on the crystal's structure and ground state.", "r²SCAN puts Cu's and Ag's filled d levels too high, so such a compound's gap is typically 0.6 to 1.1 eV too narrow, and can close."], "caution": "Some of these results are doubtful; see the notes after them.", "values": {"unscreened_plasma_energy_of_free_electrons_eV": null, "polarisation_of_plasmon_and_onset": "none, as they are those of the mean ε", "lowest_plasmon_eV": null, "interband_onset_eV": null, "reflectance_percent": {"450 nm": 26, "550 nm": 20, "633 nm": 18, "650 nm": 18}, "permittivity_at_633_nm": {"ε1": 5.3, "ε2": 2.6}, "dip_in_reflectance": {"wavelength_nm": 660, "reflectance_percent": 17}, "interband_ε2": {"0.5 eV": 4.0, "0.75 eV": 5.4, "1 eV": 8.3, "1.25 eV": 8.7, "1.5 eV": 7.9, "2 eV": 2.7, "3 eV": 5.1, "5 eV": 5.6}, "colour_CIELAB": {"L*": 52, "a*": 2, "b*": -9, "C*": 9}, "sunlight_absorbed_by_an_opaque_piece_percent": 72, "daylight_through_a_10_nm_film_percent": 72, "width_of_hyperbolic_range_eV": 0.0, "absorption_of_a_small_sphere_in_water_um2_per_um3": {"400 to 700 nm": 6.8, "700 to 1350 nm": 7.4}, "mean_interband_ε2_from_800_to_2500_nm": 7.2}, "structure": {"cell": {"a": 5.452, "c": 12.05}, "sites": [["Ag", "4d", 0, 0.5, 0.25], ["Cu", "2a", 0, 0, 0], ["Sb", "2b", 0, 0, 0.5], ["S", "8i", 0.2422, 0.2422, 0.1125]], "relaxed_in": "r²SCAN", "starting_structure": "a calculated one from the Alexandria database"}, "ground_state": {"method": "r²SCAN", "program": "dft", "energy_above_hull_meV_per_atom": 33, "magnetic_order": "none"}, "notes_on_the_results": {"notes": ["In this method it is a semimetal, whose few free carriers depend on how the Fermi level is smeared. Their plasma energy comes out under 0.1 eV, which is too rough to count as a value, and the plasmon gets none either.", "Up to 8 eV, the mean ε₂ of the transitions between bands has local peaks of 9.3 at 1.3 eV, 7.1 at 3.4 eV, 6.6 at 4.2 eV and 7.5 at 6.5 eV. It is already over 1 at 0.3 eV, the lowest energy that is looked at, so no onset is given.", "At 633 nm, depending on the polarisation, it reflects 16% across c and 22% along c, a contrast of 6 points.", "Between 0.5 and 5 eV, a small sphere of it in water absorbs with its most prominent peak at 1.68 eV, where its cross-section for each volume is 12 μm² per μm³ and ε is 3.4 + 5.4i. By 5 eV that cross-section has risen further, to 34. The sphere's plasmon needs ε₁ near −3.5 and a small ε₂.", "From 7.83 eV to 8 eV, the highest that is looked at, ε₁ is negative for one polarisation and positive for another, and that is the widest of several such stretches. But to count as hyperbolic it has to be larger in size than ε₂ in both, and no such range is 0.05 eV wide. Within that stretch it comes nearest at 7.92 eV, where ε is −0.60 + 6.5i across c and 0.18 + 5.3i along c."]}, "run_times": {"this_property": ["r²SCAN single point with independent-particle optics (8 atoms, 392 k-points, 51 empty bands): 13 min on 4 vCPUs (AMD EPYC)."]}}